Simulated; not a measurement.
{"formula": "Ni4IrCu3", "space_group": "P2/c", "property": "relaxed structure and formation energy", "method": {"name": "r²SCAN", "program": "dft", "known_error": "On magnetic metals in our tests, it missed measured formation enthalpies by 0.08 eV per atom and volumes by 2% on average. Its competing phases and elements may have used any of our builds. Put on one zero, their energies agreed within 0.13 meV per atom in nine of ten, but about one magnetic run in fifty ended in another state."}, "notes": ["A learned potential took the relaxation's first steps, and DFT finished it. No distortion of lower symmetry was looked for, except any that an order of spins or orbitals brings, so the crystal may be unstable against one.", "The values with spin–orbit coupling rest on a further run, with no atom moved and the spins started along c. All the others leave it out.", "The hull is built from a list of measured and predicted phases of these elements, in the same method. Most of those were relaxed by a learned potential and then loosely by DFT, which in a few left the potential's cell as it was.", "In our tests the cohesive energies of 22 transition metals missed by 0.4 eV per atom on average, and a compound carries its elements' errors in proportion.", "The states at the Fermi level are averaged over about 0.1 eV.", "A label such as Ni1 counts that element's sites, in the structure's order.", "The formation energy is relative to ferromagnetic fcc Ni, fcc Ir and fcc Cu.", "Our list of phases has no other structure of this formula, so none was compared.", "r²SCAN can give a metal moments that are too large, or that the real one lacks, and can choose the wrong order."], "structure": {"cell": {"a": 4.375, "b": 5.063, "c": 8.383, "beta": 100.18}, "sites": [["Ni", "2e", 0, 0.1303, 0.25], ["Ni", "2f", 0.5, 0.8803, 0.25], ["Ni", "4g", 0.2497, 0.118, 0.9969], ["Ir", "2e", 0, 0.6359, 0.25], ["Cu", "2f", 0.5, 0.3676, 0.25], ["Cu", "4g", 0.2542, 0.3728, 0.4996]], "relaxed_in": "r²SCAN", "before_relaxation": {"source": "a calculated one from the Alexandria database", "space_group": "P2/c", "cell": {"a": 4.414, "b": 5.128, "c": 8.482, "beta": 100.3}, "sites": [["Ni", "2e", 0, 0.1343, 0.25], ["Ni", "2f", 0.5, 0.8809, 0.25], ["Ni", "4g", 0.2496, 0.1173, 0.9972], ["Ir", "2e", 0, 0.6399, 0.25], ["Cu", "2f", 0.5, 0.3704, 0.25], ["Cu", "4g", 0.2526, 0.3737, 0.4992]]}}, "values": {"formation_energy_eV_per_atom": 0.064, "energy_above_hull_meV_per_atom": 69, "cohesive_energy_eV_per_atom": 4.61, "band_gap_eV": 0.0, "states_at_fermi_level_per_eV_per_atom": 0.83, "unenhanced_sommerfeld_coefficient_mJ_per_K2_per_mol_of_atoms": 1.96, "density_g_per_cm3": 11.22, "volume_Å3_per_atom": 11.42, "magnetic_order": "ferromagnetic", "kind_of_order_is_decided_in_this_method": true, "net_moment_μB_per_formula_unit": 3.02, "formation_energy_with_spin_orbit_eV_per_atom": 0.06, "band_gap_with_spin_orbit_eV": 0.0, "states_at_fermi_level_with_spin_orbit_per_eV_per_atom": 0.86, "dimensions_of_bonding": 3, "is_polar": false, "nearest_neighbours_Å": {"Ni–Cu": 2.47, "Ni–Ir": 2.5}, "neighbours": {"Ni1": "4 Cu (2 at 2.50 and 2 at 2.51 Å), 6 Ni (2 at 2.50, 2 at 2.53 and 2 at 2.55 Å) and 2 Ir at 2.50 and 2.56 Å [cuboctahedron]", "Ni2": "4 Cu (1 at 2.47, 2 at 2.53 and 1 at 2.60 Å), 6 Ni (2 at 2.51, 2 at 2.52 and 2 at 2.53 Å) and 2 Ir at 2.51 Å [cuboctahedron]", "Ni3": "5 Cu at 2.48 to 2.58 Å, 6 Ni at 2.49 to 2.55 Å and 1 Ir at 2.50 Å [cuboctahedron]", "Ir": "6 Ni (3 at 2.50, 2 at 2.51 and 1 at 2.56 Å) and 6 Cu (2 at 2.54, 2 at 2.56 and 2 at 2.57 Å) [cuboctahedron]", "Cu1": "6 Ni at 2.47 to 2.60 Å, 4 Cu (2 at 2.52 and 2 at 2.55 Å) and 2 Ir at 2.57 Å [cuboctahedron]", "Cu2": "6 Ni at 2.48 to 2.58 Å, 4 Cu at 2.51 to 2.57 Å and 2 Ir at 2.54 and 2.56 Å [cuboctahedron]"}, "lowest_mixture_of_other_formulas": [{"formula": "Cu", "share_of_atoms": 0.375}, {"formula": "Ni", "share_of_atoms": 0.375}, {"formula": "NiIr", "space_group": "I4_1/amd", "share_of_atoms": 0.25, "formation_energy_eV_per_atom": -0.021, "structure_is_from": "Alexandria"}], "energy_above_that_mixture_meV_per_atom": 69}, "run_times": {"relaxation_and_ground_state": ["The learned potential PET-OMat, first guess at the structure, which DFT may not use (16 atoms): 9 s on 4 vCPUs (Intel Xeon).", "r²SCAN single point (16 atoms, 48 k-points, spin-polarised): 53 s on 4 vCPUs (Intel Xeon).", "r²SCAN single point, 35 runs: from 15 s (16 atoms, 256 k-points, spin-polarised, light settings) to 2.2 min (32 atoms, 264 k-points, spin-polarised) on 16 vCPUs, summing to 37 min.", "r²SCAN relaxation, 2 runs (spin-polarised, 5 steps): 44 s (16 atoms, 216 k-points) and 78 s (32 atoms, 108 k-points) on 16 vCPUs (Intel Xeon).", "r²SCAN single point, with its SCF unconverged, 3 runs (32 atoms, 128 k-points, spin-polarised, light settings): 9.7 to 16 min each on 16 vCPUs (Intel Xeon), summing to 37 min.", "r²SCAN single point, 3 runs (32 atoms, 128 k-points, spin-polarised, light settings): 11 to 15 min each on 32 vCPUs (Intel Xeon), summing to 38 min.", "r²SCAN single point with band energies, 2 runs (16 atoms, 528 k-points, bands at 177 k-points, spin-polarised): 2.4 to 2.6 min each on 16 vCPUs (Intel Xeon).", "r²SCAN single point with density of states (16 atoms, 112 k-points, 896-point k-mesh for the density of states, spin-polarised): 41 s on 16 vCPUs (Intel Xeon).", "r²SCAN+SOC single point with density of states (16 atoms, 112 k-points, 896-point k-mesh for the density of states): 3.4 min on 16 vCPUs (Intel Xeon).", "Together these used 43 vCPU-hours."]}}